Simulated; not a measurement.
{"formula": "Ti4SnC3", "space_group": "P6_3/mmc", "property": "Mössbauer parameters", "of": {"nucleus": "119Sn"}, "method": {"name": "r²SCAN", "program": "dft", "known_error": "In our tests its isomer shifts missed 27 measured ones by 0.12 mm/s on average, and its splittings were typically a quarter off, and too large for tin(II)."}, "notes": ["The parameters are for atoms at rest. Velocities are for the γ ray of 23.87 keV. The splitting has the sign of eQVzz, for the excited level's tabulated quadrupole moment Q of −132 mb (Stone, IAEA, INDC(NDS)-0833, 2021).", "The isomer shift is against CaSnO₃ or SnO₂, from the density at the nucleus by a straight line that is fitted to the measured shifts of 27 sites. How well it ranks similar crystals hasn't been tested.", "Spin–orbit coupling is left out, which can move the gradients at and beside Sn. In our tests it moved some heavy elements' by next to nothing, and Bi's in Bi₂Se₃ by over half."], "structure": {"cell": {"a": 3.122, "c": 23.654}, "sites": [["Ti", "4e", 0, 0, 0.1508], ["Ti", "4f", "1/3", "2/3", 0.0502], ["Sn", "2c", "1/3", "2/3", 0.25], ["C", "2a", 0, 0, 0], ["C", "4f", "1/3", "2/3", 0.6068]], "relaxed_in": "r²SCAN", "starting_structure": "a calculated one, made by putting other elements into a structure from the Materials Project or the Crystallography Open Database and relaxing it with the learned potential PET-OMat"}, "values": {"sites": {"Sn": {"isomer_shift_mm_per_s": 2.03, "quadrupole_splitting_mm_per_s": 2.36, "Vzz_1e21_V_per_m2": -28.5, "asymmetry": 0, "Vzz_axis": "along c"}}}, "ground_state": {"method": "r²SCAN", "program": "dft", "energy_above_hull_meV_per_atom": 1, "magnetic_order": "none"}, "notes_on_the_results": {"notes": ["By Löwdin's projections, Sn's valence shell holds 1.45 s and 2.93 p electrons, of which the p orbital along the axis of Vzz holds 1.25 electrons, and the two across it 0.84 each on average. These counts move charge from anions to cations, so they compare only between sites with like neighbours, and to about 0.03 electron. In our tests such counts followed large changes of a gradient, but not always those of about 10%. In a few test crystals an s electron was worth about +3.6 mm/s of shift, and a p electron −0.4."]}, "run_times": {"this_property": ["r²SCAN single point with electric field gradients, 2 runs (16 atoms): 7 s (768 k-points) and 10 s (1,200 k-points) on 16 vCPUs (AMD EPYC).", "r²SCAN single point (16 atoms, 768 k-points): 10 s on 16 vCPUs (AMD EPYC).", "Together these used 7.2 vCPU-minutes."]}}